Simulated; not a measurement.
{"formula": "Ca3Ag8", "space_group": "Im-3m", "property": "dilute substitutional solute", "of": {"solute": "Y"}, "method": {"name": "r²SCAN supercell, relaxed in a fixed cell and corrected for its strain", "program": "dft", "known_error": "In pure non-magnetic metals, plain r²SCAN missed 22 measured heats of solution by 0.13 eV on average and up to 0.5, 32 changes of volume by 0.6 Å³ and up to 3.8, with transition metals' the worst, and 18 bindings with a vacancy by 0.07 eV and up to 0.2, and all three heats at saturation were 0.3 to 0.7 eV too high; no compound was checked."}, "notes": ["One atom of Y took the place of one of Ca or Ag in a supercell of 66 atoms that repeats every 9.9 Å, and the atoms were relaxed in the fixed cell. Each of three unlike sites was calculated.", "An element's sites are numbered in the order in which the structure lists them."], "structure": {"cell": {"a": 9.919}, "sites": [["Ca", "12e", 0.2825, 0, 0], ["Ag", "8c", 0.25, 0.25, 0.25], ["Ag", "24h", 0, 0.3393, 0.3393]], "relaxed_in": "r²SCAN", "starting_structure": "a calculated one from the Materials Project"}, "values": {"replaces": "Ca", "heat_of_solution_from_its_element_eV": -0.39, "chemical_potential_of_the_replaced_atom_for_that_heat_from_its_element_eV": -0.65, "heat_of_solution_at_saturation_eV": 0.38, "change_of_volume_Å3_per_solute_atom": -3.0}, "ground_state": {"method": "r²SCAN", "program": "dft", "energy_above_hull_meV_per_atom": 38, "magnetic_order": "none"}, "notes_on_the_results": {"notes": ["Its heat of solution on Ca is −0.39 eV, counted from hcp Y (space group P6_3/mmc, ferromagnetic in r²SCAN, unlike the real metal; the moments lower that metal by about 40 meV per Y atom), so dissolving it gives off heat. By these energies the host lies above a mixture of other phases, and so can't grow in equilibrium. The conditions that those would set stand in for its growth, with a chemical potential, counted from the element at 0 K, of −0.65 eV for Ca. The heat would be 0.21 eV on Ag2 and 0.78 eV on Ag1. At saturation the heat on Ca is 0.38 eV, with chemical potentials, counted from the elements at 0 K, of −0.76 eV for Y and −0.65 eV for Ca, in equilibrium with solid CaAg₂ from the Materials Project, solid Ca₂Ag₇ from the Materials Project and solid Y₁₄Ag₅₁ from the Materials Project. The higher the heat at saturation, the less dissolves. The host lies 38 meV per atom above its competing phases of other formulas, and is taken as level with them for the chemical potentials, which is a convention: setting them by the host and some of those phases could move a heat by many times that much.", "With the Y on Ca, relaxing moves the nearest atoms: 12 Ag by between 0.18 Å inwards and 0.04 Å outwards. The Y ends 0.04 Å off the site, and as nearest neighbours has 12 Ag at 3.07 to 3.44 Å. By the cell's stress and the host's bulk modulus, each atom of Y would shrink the crystal by 3.0 Å³, or 13% of a mean atom's volume. This state has no moments, and no run started with one on the solute.", "On Ag2 the Y would change the volume by +12.2 Å³, and has 8 Ag at 2.86 to 3.06 Å and 2 Ca at 3.40 Å. On Ag1 it would change the volume by +12.2 Å³, and has 6 Ag at 2.87 Å.", "No site between the atoms was calculated. Each cell was relaxed again after the Y had been pushed 0.3 Å off its place, so that no symmetry could hold it. That gained no more than 0.02 eV. A lower form may still have been missed. Zero-point motion and the entropy of vibrations are left out."]}, "run_times": {"this_property": ["Choice of a supercell: 2 s on 16 vCPUs (AMD EPYC).", "r²SCAN single point (22 atoms, 300 k-points): 1.8 min on 4 vCPUs (Intel Xeon Platinum 8488C).", "r²SCAN single point, 8 runs: from 31 s (22 atoms, 300 k-points) to 3.0 min (66 atoms, 100 k-points) on 16 vCPUs, summing to 14 min.", "r²SCAN relaxation in a fixed cell, 9 runs (66 atoms, 16 k-points): from 44 s (5 steps) to 2.9 min (7 steps) on 16 vCPUs, summing to 14 min.", "Together these used 7.6 vCPU-hours.", "Its runs, timed or not, include those on the perfect crystal, but not any shared ones behind its elements' energies and its competing phases."]}}